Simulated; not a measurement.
{"material": "amorphous In₅₄Sn₃₁Zr₁₅ oxide", "nominal_atomic_percent": {"In": 19.78, "O": 63.37, "Sn": 11.36, "Zr": 5.49}, "how_its_cells_were_made": "The learned potential PET-MAD-S 1.6 cooled 6 melts of about 101 atoms (starting temperature 3600 to 4100 K) at 79 to 250 K/ps, with its pressure corrected to DFT's, to 45% of their starting temperature, and then to 300 K in a few ps. VASP, in r²SCAN+rVV10 without spin, then relaxed each glass's atoms and volume at 0 K. Springs kept the hot anions from pairing. So fast a quench leaves more disorder than a real glass has, and the composition may really crystallise or unmix.", "cell": "Number 5 of 6. One cell's values scatter about the glass's.", "atoms_in_the_cell": {"In": 20, "O": 64, "Sn": 11, "Zr": 6}, "structure": {"method": "A learned potential's quench, last relaxed in r²SCAN+rVV10 by our DFT code.", "cubic_cell_side_angstrom": 11.038, "positions_angstrom": {"In": [[3.04, 5.55, 2.83], [7.62, 7.05, 2.72], [9.67, 1.6, 4.02], [5.83, 6.26, 5.41], [2.64, 9.96, 7.81], [6.46, 2.7, 9.61], [8.71, 0.5, 9.74], [5.31, 6.07, 0.3], [0.04, 6.99, 2.35], [0.18, 9.42, 9.78], [3.17, 6.48, 8.5], [6.96, 5.35, 8.07], [7.3, 1.23, 1.91], [0.99, 5.26, 10.76], [1.13, 4.22, 5.53], [3.66, 2.02, 5.12], [8.69, 7.23, 10.74], [7.04, 10.2, 4.64], [9.79, 7.96, 5.09], [4.41, 8.51, 3.56]], "O": [[0.15, 2.98, 4.23], [8.83, 10.16, 8.16], [7.73, 3.22, 7.89], [10.94, 8.94, 3.47], [5.27, 1.81, 2.03], [5.21, 3.31, 4.67], [7.29, 3.33, 1.28], [9.42, 6.57, 3.63], [6.33, 9.68, 6.62], [7.11, 4.78, 5.99], [2.23, 9.31, 9.89], [3.57, 0.3, 6.46], [2.77, 4.36, 9.74], [7.26, 11.03, 0.29], [6.27, 5.55, 3.35], [10.16, 10.79, 10.98], [4.25, 7.28, 1.87], [10.18, 1.42, 8.33], [6.17, 0.92, 5.44], [6.25, 7.14, 7.34], [7.63, 2.57, 3.77], [10.69, 3.75, 10.16], [3.94, 6.67, 4.6], [2.44, 2.86, 6.61], [5.32, 10.36, 3.29], [7.29, 6.24, 0.82], [4.52, 10.29, 8.73], [9.85, 7.98, 9.26], [10.17, 2.72, 1.88], [5.31, 2.43, 7.31], [2.69, 1.49, 1.1], [2.67, 0.92, 3.64], [1.31, 6.2, 4.02], [8.88, 5.5, 9.09], [1.06, 6.53, 9.12], [8.83, 7.21, 6.85], [8.62, 11.03, 2.97], [4.64, 5.14, 7.53], [4.48, 9.95, 0.56], [0.49, 8.67, 0.87], [3.15, 8.06, 7.2], [8.89, 1.6, 5.97], [10.61, 4.59, 7.09], [8.9, 9.76, 5.57], [2.68, 9.66, 2.3], [2.58, 3.64, 3.71], [1.71, 3.86, 1.16], [4.48, 4.41, 1.47], [1.86, 6.53, 1.25], [6.0, 4.71, 9.85], [8.48, 2.55, 10.24], [0.57, 10.16, 7.82], [7.03, 8.57, 9.68], [8.8, 8.44, 1.49], [2.59, 9.04, 4.81], [3.92, 7.18, 10.3], [0.31, 0.42, 2.54], [2.2, 5.53, 6.71], [6.55, 8.11, 4.21], [10.11, 5.78, 0.82], [0.2, 0.3, 5.21], [4.4, 2.29, 9.81], [0.33, 7.57, 6.38], [6.66, 0.64, 8.92]], "Sn": [[1.38, 10.33, 3.91], [2.19, 7.22, 5.63], [6.01, 3.66, 2.86], [10.06, 0.04, 6.81], [5.41, 0.31, 7.25], [3.41, 3.15, 0.26], [10.44, 6.5, 7.93], [3.97, 0.24, 2.06], [7.61, 8.61, 7.68], [5.85, 10.13, 10.2], [10.09, 9.97, 1.78]], "Zr": [[9.71, 3.35, 8.45], [9.23, 3.87, 0.66], [3.7, 3.52, 8.0], [2.73, 8.4, 0.57], [1.22, 2.44, 2.55], [7.06, 2.76, 5.86]]}}, "density": {"method": "The volume that VASP's r²SCAN+rVV10 gave after the learned potential's quench.", "known_error": "It was 4% from the measured density (root mean square) in 45 oxide glasses and dense films.", "g_per_cm3": 6.39}, "thermal_conductivity": {"method": "Calculated by the harmonic theory of Allen and Feldman, in r²SCAN+rVV10 without spin, by our plane-wave PAW DFT code. That relaxed the cell's atoms again at its volume, to 0.003 eV/Å, and found its force constants by perturbation theory, at 500 eV and Γ. They were interpolated to 4×4×4 wavevectors, with the long-ranged forces of the Born charges. A mode's diffusivity sums its couplings to the others by the heat flux, and we gave that sum's delta function a Gaussian's standard deviation of 1 meV, which is four spacings of the lower half of the modes. The modes have Bose–Einstein statistics, and the structure is frozen at every temperature. Anharmonicity, the long free paths of sound waves, any electrons' heat and a film's interfaces are left out.", "known_error": "It usually reads low, and it failed its check on films. For about 55 bulk oxide glasses at room temperature, it gave a median 0.8 of the measured value, and 0.65 to 1.1 for eight in ten. About a quarter of those were measured as diffusivities, which we multiplied by our own heat capacities. For 19 oxide and nitride films the median was 0.8 too, but that range was 0.5 to 1.6, and it predicted the changes between one laboratory's films no better than assuming none. In–Zn and In–Ga–Zn oxides read 0.45 to 0.75, and no oxide of Hf or Zr could be checked. Other temperatures are nearly unchecked, and the cold values can be much lower still, as Si₃N₄'s was at 100 K.", "at_300_k_w_per_m_k": 0.787, "along_x_y_and_z_at_300_k_w_per_m_k": [0.793, 0.751, 0.818], "by_temperature_w_per_m_k": {"100 K": 0.424, "150 K": 0.566, "200 K": 0.667, "250 K": 0.738, "300 K": 0.787, "400 K": 0.848, "500 K": 0.882, "600 K": 0.901}}, "dielectric_response": {"method": "Perturbation theory in r²SCAN+rVV10 by our DFT code, on a shifted 2×2×2 mesh, with the ions' part from the harmonic modes at Γ. One soft mode can dominate that part in a cell.", "known_error": "These weren't themselves checked against measurements. In 356 oxide cells both constants were a median 2% above those of a method in VASP, whose static constant erred by about 25% against measured oxides. That one was 1.6 to 1.8 times too high for five of nine films with much La or Zr, and only 0.4 to 0.6 of the four highest measured constants, those of Nb₂O₅, SrTa₂O₆, LaLuO₃ and a bismuth borate.", "electronic_dielectric_constant": 4.25, "static_dielectric_constant": 15.6, "mean_born_charges_e": {"In": 3.32, "O": -2.19, "Sn": 4.07, "Zr": 4.82}}, "notes_on_the_results": {"remarks": ["2 of the 6 melts showed Bragg peaks at first, and ended amorphous only when cooled again, faster."]}, "run_times": ["r²SCAN+rVV10 relaxation, perturbation theory with a field and Allen–Feldman sums in our DFT code (101 atoms): 668 s on 16 vCPUs (AMD EPYC)."]}